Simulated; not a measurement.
{"material": "amorphous DyLaO₃ on monolayer MoS₂", "family": "amorphous insulators on monolayer channels", "design": {"channel": "MoS2", "host": "Dy", "guest": "La", "share": 0.5, "nitrogen": 0}, "what": "one periodic stack of amorphous DyLaO₃ and monolayer MoS₂, with two interfaces", "formula": "Dy21La21Mo12H8O67S24", "method": "A stack is periodic, with one perfect trigonal prismatic sheet of 12 formula units between the two faces of a film of the insulator. The film was melted and quenched alone by the learned potential PET-MAD, with every mass set to 25 u, and four hydrogens on each face, which extra anions balance (two H₂O in an oxide). Restraints kept it within 21 Å, the anions apart, and each hydrogen on an anion near its face. That potential, with D3's dispersion, laid the sheet on the film and set the stack's height. Then r²SCAN+rVV10 relaxed its atoms for up to about eight steps at Γ, and r²SCAN at one other k-point lined up the sheet and the film's middle by the potentials at their atoms. The insulator's edges are medians over 6 cells of the glass alone, which PET-MAD quenched and r²SCAN relaxed. They are from PBE0 with 1/ε∞ of exact exchange, in one snapshot of PET-MAD's zero-point and 300 K vibrations. The sheet is cut from the 2H crystal, as r²SCAN+rVV10 relaxes that. Its edges are the free sheet's in HSE06, each moved as spin–orbit coupling moves r²SCAN's. The code is our DFT code, but for the crystal, the spin–orbit shifts and the glass's ε∞, which are VASP's.", "check_against_measurements": {"summary": "This method failed its check, against 20 barriers for holes by photoemission on MoS₂ and WS₂ of one or more layers. A change of insulator was 1.31 eV off (root mean square), where 0.5 was allowed and predicting no change gives 1.28. The values were 1.0 eV off, and the worst, one each of TiO₂ and ZnO, 2.5 eV. Three changes of channel on silica were 0.95 eV off, against 0.57. Six conduction edges by internal photoemission were from 0.4 eV too low to 1.4 eV too high. These figures are from before hydrogen was tethered to the anions in the melt. The channel's gap, which the barrier for electrons subtracts, is unchecked, as are the density, the permittivity and the bonds.", "properties": {}}, "known_limit": "Where our DFT code holds a lanthanide's 4f shell in the core, it uses pslibrary's PAW files with an added f projector. That projector was set by agreement with VASP, so a repeat in VASP isn't wholly independent.", "caveats": ["The barriers rest on the dipoles of the film's faces, which the potential and the assumed amount of hydrogen set, and the standard errors leave that out. The potential feels no long-range field, and nothing keeps a film unpolarised. So a stack's barriers are for the film's middle, between faces whose own can differ by 2 eV. An insulator that is grown on a sheet may meet it quite differently, and its screening of the sheet's gap isn't included.", "A stack has a gap if r²SCAN gives it over 0.3 eV at its one k-point. The others are averaged in, and the mean is unsound if they are the majority.", "The learned potential treated Dy as Y. DFT has Dy with its 4f shell in the core, so the edges leave out any 4f levels.", "By our own rule, a cell is partly crystallised if its cations' strongest Bragg peak is over half a perfect crystal's. Glassy ones have 0.15 to 0.4 of it, and some lie between.", "The hybrid's gaps of these glasses can miss those of real films by about 2 eV either way. Silica's is 9.9 eV against a measured 8.9 (Afanas'ev and Stesmans, 2000).", "The quick quench leaves defects in some films, such as molecules of water, or silicon with under four anions."], "this_stack": {"electron_barrier_ev": 3.024, "hole_barrier_ev": 0.167, "r2scan_gap_at_one_k_point_ev": 1.203}, "mean_of_all_stacks": {"electron_barrier_ev": 3.378, "hole_barrier_ev": -0.187, "percent_with_a_gap": 100.0}, "partly_crystallised": false, "strongest_bragg_peak_of_the_cations": 0.379, "closest_pair_across_without_hydrogen": {"atoms": "S–O", "angstrom": 2.96}, "hydrogens_on_no_anion": 0, "oxygens_with_two_or_more_hydrogens": 0, "quench_ps": 14.7, "structure_from_learned_potential": {"lattice_angstrom": [[11.0, 0.0, 0.0], [-5.5, 9.526, 0.0], [0.0, 0.0, 25.045]], "sites_fractional": [["Mo", 0.1721, 0.6766, 0.0535], ["S", 0.8409, 0.3449, 0.9914], ["S", 0.8415, 0.348, 0.1149], ["Mo", 0.3413, 0.0132, 0.0543], ["S", 0.0071, 0.6792, 0.9914], ["S", 0.0069, 0.6766, 0.1159], ["Mo", 0.1746, 0.1786, 0.0552], ["S", 0.8409, 0.8447, 0.9919], ["S", 0.8395, 0.8434, 0.1165], ["Mo", 0.3397, 0.5105, 0.0541], ["S", 0.0057, 0.1773, 0.9945], ["S", 0.006, 0.1784, 0.1165], ["Mo", 0.5081, 0.8439, 0.0536], ["S", 0.1732, 0.5117, 0.9923], ["S", 0.1738, 0.5122, 0.116], ["Mo", 0.5079, 0.345, 0.0539], ["S", 0.1726, 0.0112, 0.9929], ["S", 0.1745, 0.0128, 0.1168], ["Mo", 0.674, 0.6769, 0.0536], ["S", 0.3397, 0.3432, 0.9926], ["S", 0.3415, 0.3455, 0.1169], ["Mo", 0.8382, 0.0091, 0.0548], ["S", 0.5063, 0.6753, 0.9916], ["S", 0.5077, 0.6777, 0.1156], ["Mo", 0.6739, 0.1783, 0.0538], ["S", 0.3403, 0.845, 0.9921], ["S", 0.3401, 0.8439, 0.1146], ["Mo", 0.8403, 0.5123, 0.053], ["S", 0.5072, 0.1786, 0.9916], ["S", 0.5083, 0.1798, 0.116], ["Mo", 0.0064, 0.8438, 0.0547], ["S", 0.6731, 0.5108, 0.9911], ["S", 0.6743, 0.5116, 0.1155], ["Mo", 0.0073, 0.3466, 0.0542], ["S", 0.6744, 0.0112, 0.9919], ["S", 0.6726, 0.011, 0.1163], ["O", 0.7495, 0.3667, 0.3263], ["Dy", 0.8209, 0.2716, 0.3866], ["O", 0.6987, 0.0835, 0.332], ["La", 0.5946, 0.3972, 0.8061], ["O", 0.3565, 0.9086, 0.3285], ["O", 0.8019, 0.015, 0.8617], ["O", 0.9891, 0.2767, 0.8172], ["O", 0.4932, 0.1229, 0.8008], ["O", 0.1223, 0.4658, 0.6058], ["La", 0.0768, 0.1607, 0.5842], ["O", 0.8928, 0.5311, 0.6694], ["O", 0.2213, 0.4717, 0.4516], ["O", 0.6595, 0.6141, 0.8455], ["O", 0.418, 0.0312, 0.2251], ["La", 0.7824, 0.2055, 0.5276], ["O", 0.8211, 0.4446, 0.7973], ["O", 0.2224, 0.0682, 0.4326], ["O", 0.0435, 0.6617, 0.3358], ["La", 0.9444, 0.4647, 0.2635], ["O", 0.6838, 0.97, 0.5194], ["Dy", 0.1491, 0.2402, 0.4422], ["O", 0.1087, 0.2728, 0.7006], ["La", 0.4657, 0.2543, 0.3957], ["Dy", 0.243, 0.0784, 0.2571], ["Dy", 0.3282, 0.0196, 0.6491], ["O", 0.4114, 0.5459, 0.664], ["Dy", 0.7593, 0.8606, 0.5747], ["O", 0.413, 0.3615, 0.498], ["La", 0.4128, 0.8515, 0.7877], ["La", 0.2967, 0.7958, 0.2413], ["O", 0.2397, 0.4118, 0.8805], ["Dy", 0.1746, 0.4335, 0.7796], ["La", 0.9427, 0.0773, 0.313], ["O", 0.9872, 0.6626, 0.5341], ["Dy", 0.9874, 0.0364, 0.7171], ["O", 0.7666, 0.8414, 0.3453], ["O", 0.8538, 0.1583, 0.6126], ["La", 0.7903, 0.5347, 0.4785], ["O", 0.5604, 0.8078, 0.4277], ["O", 0.7506, 0.251, 0.7032], ["Dy", 0.4654, 0.2157, 0.5434], ["O", 0.0235, 0.262, 0.5149], ["La", 0.7639, 0.1932, 0.7929], ["O", 0.9633, 0.967, 0.5231], ["La", 0.1197, 0.5303, 0.5197], ["O", 0.5684, 0.7439, 0.7732], ["O", 0.23, 0.7607, 0.447], ["O", 0.9396, 0.1253, 0.4048], ["La", 0.9544, 0.7235, 0.6188], ["Dy", 0.4517, 0.5976, 0.8489], ["O", 0.3469, 0.6119, 0.3542], ["O", 0.855, 0.7644, 0.7378], ["O", 0.6709, 0.6858, 0.5092], ["La", 0.3103, 0.6857, 0.6458], ["O", 0.3152, 0.344, 0.3809], ["O", 0.4821, 0.7116, 0.2546], ["O", 0.4065, 0.0128, 0.5108], ["O", 0.1951, 0.8096, 0.6206], ["O", 0.1242, 0.8533, 0.2251], ["O", 0.7069, 0.3754, 0.5573], ["Dy", 0.4533, 0.8531, 0.4923], ["La", 0.0571, 0.1624, 0.8749], ["Dy", 0.7766, 0.8287, 0.8097], ["O", 0.7814, 0.2321, 0.2295], ["O", 0.3657, 0.4078, 0.7846], ["O", 0.1426, 0.2081, 0.2587], ["O", 0.948, 0.4552, 0.4445], ["La", 0.8163, 0.6524, 0.3404], ["O", 0.4286, 0.2151, 0.3068], ["Dy", 0.976, 0.6289, 0.7532], ["O", 0.2735, 0.1507, 0.8718], ["O", 0.0306, 0.3714, 0.3351], ["O", 0.6608, 0.2513, 0.4486], ["La", 0.1536, 0.9057, 0.5056], ["O", 0.3688, 0.6741, 0.5481], ["Dy", 0.6325, 0.6791, 0.6965], ["O", 0.9352, 0.7658, 0.4232], ["La", 0.8099, 0.8894, 0.4432], ["O", 0.4478, 0.3275, 0.62], ["O", 0.5865, 0.4446, 0.7174], ["O", 0.7851, 0.0206, 0.7383], ["Dy", 0.6663, 0.3696, 0.6494], ["O", 0.1719, 0.5483, 0.2441], ["O", 0.1766, 0.8228, 0.7819], ["Dy", 0.6558, 0.0369, 0.6653], ["O", 0.6347, 0.5105, 0.4023], ["O", 0.239, 0.1004, 0.711], ["Dy", 0.1421, 0.5686, 0.3889], ["O", 0.0301, 0.0144, 0.8038], ["La", 0.5414, 0.843, 0.3394], ["O", 0.0823, 0.9716, 0.32], ["O", 0.2902, 0.6337, 0.816], ["O", 0.5459, 0.1354, 0.6188], ["O", 0.116, 0.5453, 0.7213], ["O", 0.4285, 0.9096, 0.6954], ["Dy", 0.5868, 0.1615, 0.2794], ["O", 0.9447, 0.9472, 0.6353], ["Dy", 0.9742, 0.3659, 0.6681], ["O", 0.6064, 0.8248, 0.6374], ["La", 0.2728, 0.4389, 0.2886], ["O", 0.5305, 0.8273, 0.8738], ["Dy", 0.3514, 0.3413, 0.6983], ["O", 0.8495, 0.6267, 0.2462], ["Dy", 0.1653, 0.8786, 0.3746], ["Dy", 0.25, 0.0391, 0.7947], ["La", 0.4542, 0.5553, 0.4303], ["O", 0.2411, 0.0794, 0.5756], ["La", 0.4873, 0.5336, 0.5708], ["O", 0.7073, 0.6388, 0.6178], ["H", 0.7961, 0.6191, 0.2147], ["H", 0.5385, 0.7241, 0.2235], ["H", 0.0253, 0.7897, 0.233], ["H", 0.7759, 0.2008, 0.1934], ["H", 0.4985, 0.8396, 0.9081], ["H", 0.7129, 0.9632, 0.881], ["H", 0.1997, 0.4583, 0.9007], ["H", 0.328, 0.1533, 0.9022]]}, "structure_after_r2scan": {"lattice_angstrom": [[11.0, 0.0, 0.0], [-5.5, 9.526, 0.0], [0.0, 0.0, 25.045]], "sites_fractional": [["Mo", 0.168, 0.6871, 0.0558], ["S", 0.8342, 0.3534, 0.9932], ["S", 0.8371, 0.3579, 0.1176], ["Mo", 0.3357, 0.0207, 0.0575], ["S", 0.0022, 0.6894, 0.9935], ["S", 0.0009, 0.6851, 0.1184], ["Mo", 0.1691, 0.1876, 0.0573], ["S", 0.8363, 0.8542, 0.9941], ["S", 0.8341, 0.8529, 0.1194], ["Mo", 0.3342, 0.5193, 0.056], ["S", 0.0012, 0.1863, 0.9952], ["S", 0.0008, 0.1882, 0.1191], ["Mo", 0.5004, 0.8529, 0.0561], ["S", 0.1686, 0.5212, 0.9934], ["S", 0.1683, 0.5204, 0.118], ["Mo", 0.5019, 0.3532, 0.0568], ["S", 0.168, 0.02, 0.9954], ["S", 0.1695, 0.0219, 0.12], ["Mo", 0.6688, 0.6871, 0.056], ["S", 0.3354, 0.3522, 0.9945], ["S", 0.3357, 0.3546, 0.1196], ["Mo", 0.8341, 0.0192, 0.0567], ["S", 0.5009, 0.6853, 0.9936], ["S", 0.5013, 0.6861, 0.1179], ["Mo", 0.6683, 0.1875, 0.0565], ["S", 0.3348, 0.8551, 0.9939], ["S", 0.334, 0.8521, 0.1191], ["Mo", 0.8353, 0.5214, 0.055], ["S", 0.5012, 0.1865, 0.9943], ["S", 0.5026, 0.1872, 0.1198], ["Mo", 0.0019, 0.8538, 0.0575], ["S", 0.6669, 0.5197, 0.9934], ["S", 0.6696, 0.521, 0.1184], ["Mo", 0.002, 0.3552, 0.0557], ["S", 0.6681, 0.0203, 0.9942], ["S", 0.6667, 0.0187, 0.1186], ["O", 0.733, 0.3424, 0.3304], ["Dy", 0.8173, 0.2598, 0.3891], ["O", 0.7157, 0.0775, 0.3292], ["La", 0.6017, 0.3997, 0.8038], ["O", 0.3882, 0.9362, 0.3317], ["O", 0.8042, 0.0088, 0.865], ["O", 0.9931, 0.2777, 0.816], ["O", 0.4929, 0.1241, 0.8012], ["O", 0.1232, 0.4704, 0.6054], ["La", 0.0824, 0.1588, 0.5849], ["O", 0.8956, 0.5293, 0.6706], ["O", 0.227, 0.4707, 0.4497], ["O", 0.6628, 0.615, 0.8458], ["O", 0.4033, 0.0085, 0.2241], ["La", 0.7896, 0.2044, 0.5295], ["O", 0.8273, 0.4442, 0.7966], ["O", 0.2418, 0.0774, 0.4335], ["O", 0.0781, 0.6792, 0.3301], ["La", 0.9251, 0.4332, 0.2651], ["O", 0.6896, 0.9691, 0.5189], ["Dy", 0.1612, 0.2411, 0.4431], ["O", 0.1107, 0.2718, 0.6997], ["La", 0.4834, 0.2703, 0.3891], ["Dy", 0.2364, 0.0719, 0.2542], ["Dy", 0.3337, 0.023, 0.6461], ["O", 0.412, 0.5424, 0.6634], ["Dy", 0.7624, 0.8588, 0.5752], ["O", 0.4284, 0.367, 0.4946], ["La", 0.4096, 0.8452, 0.7859], ["La", 0.2671, 0.7733, 0.2551], ["O", 0.2419, 0.4116, 0.8845], ["Dy", 0.1774, 0.4308, 0.776], ["La", 0.9485, 0.078, 0.3158], ["O", 0.9892, 0.6594, 0.5328], ["Dy", 0.9889, 0.0362, 0.7163], ["O", 0.7775, 0.8406, 0.343], ["O", 0.8574, 0.1557, 0.6136], ["La", 0.7906, 0.5294, 0.4784], ["O", 0.5699, 0.8102, 0.4253], ["O", 0.7527, 0.2496, 0.7033], ["Dy", 0.4736, 0.2143, 0.5393], ["O", 0.0332, 0.2634, 0.5155], ["La", 0.7652, 0.1914, 0.7919], ["O", 0.9672, 0.9643, 0.5239], ["La", 0.1252, 0.5304, 0.5187], ["O", 0.5657, 0.737, 0.7733], ["O", 0.2378, 0.7608, 0.446], ["O", 0.9495, 0.1245, 0.4068], ["La", 0.9565, 0.7194, 0.6181], ["Dy", 0.4525, 0.594, 0.847], ["O", 0.3422, 0.6171, 0.3504], ["O", 0.8544, 0.7604, 0.7383], ["O", 0.6775, 0.6869, 0.5087], ["La", 0.3172, 0.6884, 0.6434], ["O", 0.3182, 0.3468, 0.3774], ["O", 0.4655, 0.6994, 0.2517], ["O", 0.4099, 0.003, 0.5161], ["O", 0.1992, 0.813, 0.618], ["O", 0.1143, 0.8474, 0.218], ["O", 0.7114, 0.3759, 0.5574], ["Dy", 0.4603, 0.8516, 0.4912], ["La", 0.0569, 0.16, 0.8727], ["Dy", 0.7773, 0.8275, 0.8082], ["O", 0.7495, 0.2199, 0.2248], ["O", 0.3684, 0.4057, 0.7843], ["O", 0.1395, 0.2039, 0.2559], ["O", 0.9471, 0.4505, 0.4436], ["La", 0.8447, 0.6716, 0.34], ["O", 0.4248, 0.2156, 0.2998], ["Dy", 0.9794, 0.6283, 0.7526], ["O", 0.2626, 0.134, 0.8741], ["O", 0.0244, 0.3652, 0.3362], ["O", 0.6559, 0.2468, 0.4499], ["La", 0.1587, 0.9025, 0.5072], ["O", 0.3763, 0.6719, 0.5462], ["Dy", 0.6337, 0.6768, 0.6956], ["O", 0.9576, 0.7752, 0.4217], ["La", 0.8176, 0.8878, 0.4448], ["O", 0.4502, 0.322, 0.6191], ["O", 0.5878, 0.4439, 0.7158], ["O", 0.7839, 0.0152, 0.7395], ["Dy", 0.6694, 0.3677, 0.6482], ["O", 0.1534, 0.5306, 0.2402], ["O", 0.1795, 0.8234, 0.7816], ["Dy", 0.6575, 0.0359, 0.6652], ["O", 0.6484, 0.524, 0.3987], ["O", 0.2405, 0.0985, 0.7091], ["Dy", 0.1419, 0.566, 0.3893], ["O", 0.0328, 0.0143, 0.8024], ["La", 0.5558, 0.8386, 0.3363], ["O", 0.0917, 0.9653, 0.3195], ["O", 0.287, 0.6269, 0.8165], ["O", 0.5541, 0.1369, 0.6181], ["O", 0.1213, 0.547, 0.7205], ["O", 0.4304, 0.9113, 0.6944], ["Dy", 0.5649, 0.1334, 0.2824], ["O", 0.9459, 0.9411, 0.6359], ["Dy", 0.9781, 0.3675, 0.6677], ["O", 0.6086, 0.823, 0.6379], ["La", 0.2712, 0.4347, 0.2883], ["O", 0.5289, 0.8239, 0.8742], ["Dy", 0.3552, 0.3391, 0.6968], ["O", 0.8498, 0.6078, 0.2455], ["Dy", 0.1893, 0.8934, 0.3783], ["Dy", 0.2531, 0.0399, 0.7929], ["La", 0.4607, 0.5588, 0.4292], ["O", 0.2487, 0.0846, 0.573], ["La", 0.4923, 0.5298, 0.5699], ["O", 0.7087, 0.636, 0.6176], ["H", 0.7755, 0.583, 0.2199], ["H", 0.5101, 0.7119, 0.2174], ["H", 0.0167, 0.779, 0.2257], ["H", 0.7325, 0.1633, 0.1934], ["H", 0.4887, 0.8372, 0.9063], ["H", 0.7096, 0.9551, 0.8804], ["H", 0.1961, 0.4652, 0.8923], ["H", 0.3363, 0.1545, 0.8992]]}, "definitions": "The barrier for holes is the channel's valence edge less the insulator's, and that for electrons is the insulator's conduction edge less the channel's. By our own rule, the glass's valence edge passes over one filled level for every 20 anions, which in oxides usually puts it 0.2 to 0.7 eV under the highest, and with nitrogen can put it further. Its conduction edge passes over up to as many empty levels that are spread over fewer than ten atoms.", "run_times": ["r²SCAN and HSE06 on the channel in our DFT code, 2 runs (3 to 12 atoms): 8 to 30 s each on 16 vCPUs (AMD EPYC, Intel Xeon).", "melt, quench and vibrations of the glass with PET-MAD, 6 runs (95 atoms): 1,650 to 1,878 s each on 4 vCPUs (AMD EPYC).", "r²SCAN relaxation of the glass in our DFT code, 6 runs (95 atoms): 185 to 616 s each on 16 vCPUs (AMD EPYC, Intel Xeon).", "levels of the glass in our DFT code, once with HSE06 and twice with dielectric-dependent PBE0, 6 runs (95 atoms): 263 to 731 s each on 16 vCPUs (AMD EPYC, Intel Xeon).", "melt and quench of the film with PET-MAD, 16 runs (117 atoms): 627 to 2,096 s each on 4 vCPUs (AMD EPYC, Intel Xeon).", "relaxation of the sheet on the film with PET-MAD and D3, 16 runs (153 atoms): 317 to 634 s each on 4 vCPUs (AMD EPYC).", "r²SCAN+rVV10 relaxation of the stack in our DFT code, 16 runs (153 atoms): 85 to 170 s each on 16 vCPUs (AMD EPYC)."]}